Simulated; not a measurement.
{"formula": "YAs", "space_group": "Fm-3m", "property": "band gap", "method": {"name": "HSE06, without phonons or spin–orbit coupling", "program": "dft", "known_error": "In our tests HSE06 closed several narrow gaps, of up to 0.3 eV, and an optical one of 0.75 eV. A zero can also be false where the real crystal has a lower symmetry."}, "structure": {"cell": {"a": 5.825}, "sites": [["Y", "4a", 0, 0, 0], ["As", "4b", 0.5, 0.5, 0.5]], "relaxed_in": "r²SCAN", "starting_structure": "a measured one from the Crystallography Open Database"}, "values": {"band_gap_eV": 0.0}, "ground_state": {"method": "r²SCAN", "program": "dft", "energy_above_hull_meV_per_atom": 0, "band_gap_eV": 0.0, "magnetic_order": "none"}, "notes_on_the_results": {"notes": ["The valence and conduction bands overlap, by at least 0.48 eV."]}, "run_times": {"this_property": ["HSE06 single point with band energies (2 atoms, 7×7×7 k-mesh, bands at 1 k-point): 6 s on 16 vCPUs (AMD EPYC)."]}}